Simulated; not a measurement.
{"material": "amorphous Al₀.₆Si₀.₄O₁.₇ on GaAs", "family": "amorphous insulators on silicon, germanium and other cubic channels", "design": {"channel": "GaAs", "host": "Al", "guest": "Si", "share": 0.4, "nitrogen": 0}, "what": "one periodic stack of amorphous Al₀.₆Si₀.₄O₁.₇ and GaAs(001), with two interfaces", "formula": "Al34Ga48As40O109Si23", "method": "A stack is periodic, with two abrupt interfaces on GaAs(001), and has no native oxide, interlayer, hydrogen or fixed charge. Both of the channel's faces end in Ga. The insulator has just enough extra anions to take the electrons of the faces' cut bonds. The insulator was melted and quenched between the faces by the learned potential PET-MAD, with every mass set to 25 u, under restraints that keep the channel whole, its back bonds free of anions, the anions apart and the film unpolarised. Then r²SCAN relaxed it for up to about eight steps at one k-point, with the channel's inner planes held, and lined up the two sides by the potentials at their atoms. The insulator's edges are medians over 6 cells of the glass alone, which PET-MAD quenched and r²SCAN relaxed. They are from PBE0 with 1/ε∞ of exact exchange, in one snapshot of PET-MAD's zero-point and 300 K vibrations. The channel's edges are HSE06's at r²SCAN's lattice, with the valence edge raised as spin–orbit coupling raises r²SCAN's. The code is our DFT code, but for the channel's lattice and spin–orbit shift and the glass's ε∞, which are VASP's.", "check_against_measurements": {"summary": "This method failed its check, against internal photoemission from one group on 12 channels and photoemission from seven groups on silicon. Between channels, a change in the insulator's conduction edge over the channel's valence edge was 0.68 eV off (root mean square), where 0.5 was allowed and predicting no change gives 0.70. A change of insulator was 0.69 eV off for electrons, against 0.64, and 0.87 for holes, against 0.92. Without silica, both were about twice as far off as predicting no change. Against internal photoemission, the conduction edges of insulators other than silica lay 0.5 eV too low on silicon, on average, and 0.5 eV too high on germanium. Barriers for holes were 0.7 eV too high on average, and Al₂O₃'s and HfO₂'s on silicon 0.9 to 2.3 eV too high. Nine of the alloy channels weren't compared, SiGe among them. The channel's gap, which the barrier for electrons subtracts, is unchecked, as are the density, the permittivity and the bonds.", "properties": {}}, "caveats": ["The potential feels no long-range field, and it sets where the ions near the interface end up, and so the interface's dipole. Melting eight pairs again in r²SCAN moved their mean barriers by up to 0.7 eV, and the standard errors leave that out.", "A stack has a gap if r²SCAN gives it over 0.3 eV at its one k-point. The others are averaged in, and the mean is unsound if they are the majority.", "By our own rule, a cell is partly crystallised if its cations' strongest Bragg peak is over half a perfect crystal's. Glassy ones have 0.15 to 0.4 of it, and some lie between.", "The hybrid's gaps of these glasses can miss those of real films by about 2 eV either way. Silica's is 9.9 eV against a measured 8.9 (Afanas'ev and Stesmans, 2000)."], "against_photoemission": "This very pair wasn't compared. In the check's Al₂O₃ on GaAs, the insulator's conduction edge over the channel's valence edge is 0.12 eV below one group's measured value, and the barrier for holes is 1.19 eV above what follows from that group's gap of the insulator. This design may miss by another amount.", "this_stack": {"electron_barrier_ev": 2.799, "hole_barrier_ev": 4.109, "r2scan_gap_at_one_k_point_ev": 1.663}, "mean_of_all_stacks": {"electron_barrier_ev": 2.93, "hole_barrier_ev": 3.979, "percent_with_a_gap": 100.0}, "partly_crystallised": false, "strongest_bragg_peak_of_the_cations": 0.275, "mean_atom_of_the_channel_faces": {"bonds_to_insulator_anions": 2.125, "bonds_to_insulator_cations": 0.25, "bonds_along_the_face": 0.0, "share_with_under_four_bonds": 0.062}, "largest_force_left_ev_angstrom": 0.04, "quench_ps": 13.8, "structure_from_learned_potential": {"lattice_angstrom": [[11.336, 0.0, 0.0], [0.0, 11.336, 0.0], [0.0, 0.0, 32.658]], "sites_fractional": [["Ga", 0.9814, 0.9744, 0.425], ["Ga", 0.2158, 0.2389, 0.4385], ["Ga", 0.9622, 0.4526, 0.4352], ["Ga", 0.2809, 0.8103, 0.4329], ["Ga", 0.5035, 0.0241, 0.4268], ["Ga", 0.6975, 0.2491, 0.4469], ["Ga", 0.5414, 0.555, 0.4281], ["Ga", 0.7395, 0.7845, 0.4469], ["As", 0.1154, 0.3707, 0.3916], ["As", 0.3554, 0.1318, 0.3896], ["As", 0.1284, 0.873, 0.3842], ["As", 0.3758, 0.6439, 0.3937], ["As", 0.6162, 0.3793, 0.3932], ["As", 0.8627, 0.1322, 0.3958], ["As", 0.6265, 0.8803, 0.3911], ["As", 0.8674, 0.6283, 0.4001], ["Ga", 0.9927, 0.2421, 0.3481], ["Ga", 0.2498, 0.0025, 0.3442], ["Ga", 0.9937, 0.7379, 0.3487], ["Ga", 0.2509, 0.5026, 0.3494], ["Ga", 0.4915, 0.2532, 0.3484], ["Ga", 0.7552, 0.0041, 0.3484], ["Ga", 0.5046, 0.7533, 0.3468], ["Ga", 0.7537, 0.5035, 0.3504], ["As", 0.125, 0.125, 0.3037], ["As", 0.375, 0.375, 0.3037], ["As", 0.125, 0.625, 0.3037], ["As", 0.375, 0.875, 0.3037], ["As", 0.625, 0.125, 0.3037], ["As", 0.875, 0.375, 0.3037], ["As", 0.625, 0.625, 0.3037], ["As", 0.875, 0.875, 0.3037], ["Ga", 0.0, 0.0, 0.2603], ["Ga", 0.25, 0.25, 0.2603], ["Ga", 0.0, 0.5, 0.2603], ["Ga", 0.25, 0.75, 0.2603], ["Ga", 0.5, 0.0, 0.2603], ["Ga", 0.75, 0.25, 0.2603], ["Ga", 0.5, 0.5, 0.2603], ["Ga", 0.75, 0.75, 0.2603], ["As", 0.125, 0.375, 0.217], ["As", 0.375, 0.125, 0.217], ["As", 0.125, 0.875, 0.217], ["As", 0.375, 0.625, 0.217], ["As", 0.625, 0.375, 0.217], ["As", 0.875, 0.125, 0.217], ["As", 0.625, 0.875, 0.217], ["As", 0.875, 0.625, 0.217], ["Ga", 0.0, 0.25, 0.1736], ["Ga", 0.25, 0.0, 0.1736], ["Ga", 0.0, 0.75, 0.1736], ["Ga", 0.25, 0.5, 0.1736], ["Ga", 0.5, 0.25, 0.1736], ["Ga", 0.75, 0.0, 0.1736], ["Ga", 0.5, 0.75, 0.1736], ["Ga", 0.75, 0.5, 0.1736], ["As", 0.125, 0.125, 0.1302], ["As", 0.375, 0.375, 0.1302], ["As", 0.125, 0.625, 0.1302], ["As", 0.375, 0.875, 0.1302], ["As", 0.625, 0.125, 0.1302], ["As", 0.875, 0.375, 0.1302], ["As", 0.625, 0.625, 0.1302], ["As", 0.875, 0.875, 0.1302], ["Ga", 0.9991, 0.0056, 0.0853], ["Ga", 0.2523, 0.2541, 0.0868], ["Ga", 0.998, 0.5042, 0.0881], ["Ga", 0.2491, 0.752, 0.0873], ["Ga", 0.5026, 0.0011, 0.0893], ["Ga", 0.751, 0.2473, 0.087], ["Ga", 0.5016, 0.4979, 0.0846], ["Ga", 0.7484, 0.7501, 0.089], ["As", 0.1257, 0.3881, 0.0441], ["As", 0.4028, 0.1448, 0.0475], ["As", 0.1405, 0.8907, 0.044], ["As", 0.3648, 0.6261, 0.041], ["As", 0.6357, 0.3729, 0.0433], ["As", 0.8677, 0.1221, 0.0399], ["As", 0.6266, 0.8743, 0.0477], ["As", 0.8749, 0.6326, 0.0445], ["Ga", 0.9726, 0.2856, 0.0068], ["Ga", 0.2947, 0.015, 0.0058], ["Ga", 0.0078, 0.7599, 0.0072], ["Ga", 0.2106, 0.5373, 0.9956], ["Ga", 0.5626, 0.2153, 0.9932], ["Ga", 0.7605, 0.9636, 0.9964], ["Ga", 0.4704, 0.7818, 0.0067], ["Ga", 0.7715, 0.4899, 0.001], ["O", 0.8207, 0.3289, 0.6414], ["Si", 0.129, 0.6435, 0.5867], ["O", 0.9368, 0.7359, 0.5217], ["O", 0.1462, 0.0299, 0.6148], ["Al", 0.9315, 0.7499, 0.6307], ["Al", 0.4223, 0.9455, 0.8378], ["O", 0.675, 0.9606, 0.9515], ["O", 0.1484, 0.4904, 0.812], ["Al", 0.8942, 0.2032, 0.7957], ["O", 0.6531, 0.2768, 0.5806], ["O", 0.6842, 0.3009, 0.5086], ["O", 0.9218, 0.8675, 0.8106], ["O", 0.2609, 0.4832, 0.9455], ["O", 0.4678, 0.3287, 0.9634], ["Si", 0.282, 0.7479, 0.5173], ["O", 0.4488, 0.254, 0.5391], ["O", 0.3009, 0.8655, 0.8223], ["Si", 0.4024, 0.2285, 0.8396], ["O", 0.2646, 0.1504, 0.9623], ["O", 0.6633, 0.7562, 0.6521], ["O", 0.9091, 0.0182, 0.9107], ["O", 0.3224, 0.3007, 0.474], ["Si", 0.228, 0.8323, 0.7822], ["Al", 0.5213, 0.9477, 0.9435], ["Al", 0.7855, 0.9992, 0.6298], ["O", 0.7446, 0.2064, 0.8044], ["Si", 0.6202, 0.8587, 0.6839], ["O", 0.9066, 0.2743, 0.5354], ["Al", 0.1491, 0.7223, 0.9259], ["O", 0.188, 0.329, 0.7347], ["O", 0.8337, 0.6933, 0.5914], ["Al", 0.6031, 0.7683, 0.7755], ["O", 0.0825, 0.8569, 0.9267], ["Si", 0.4784, 0.5678, 0.7535], ["Si", 0.6489, 0.3101, 0.7988], ["O", 0.4789, 0.5491, 0.9243], ["Si", 0.316, 0.2473, 0.52], ["O", 0.5785, 0.3062, 0.6689], ["O", 0.3125, 0.694, 0.6762], ["O", 0.2999, 0.7025, 0.9241], ["O", 0.2538, 0.2149, 0.6528], ["O", 0.2148, 0.7268, 0.4746], ["O", 0.4038, 0.2999, 0.7258], ["Al", 0.9089, 0.6081, 0.7183], ["O", 0.5443, 0.7734, 0.9575], ["Al", 0.0366, 0.3384, 0.7475], ["O", 0.8243, 0.3663, 0.4533], ["O", 0.5196, 0.9773, 0.5373], ["O", 0.3764, 0.2542, 0.887], ["O", 0.4733, 0.8662, 0.6841], ["O", 0.1026, 0.6574, 0.9741], ["O", 0.7446, 0.9043, 0.8564], ["O", 0.9343, 0.5231, 0.9058], ["Al", 0.1455, 0.036, 0.5092], ["O", 0.7118, 0.4296, 0.8137], ["O", 0.8949, 0.405, 0.9768], ["Al", 0.5654, 0.4263, 0.9386], ["O", 0.5314, 0.4927, 0.7165], ["O", 0.4042, 0.0922, 0.8285], ["O", 0.4917, 0.9224, 0.8886], ["Si", 0.8974, 0.6282, 0.5506], ["Al", 0.0488, 0.9302, 0.5953], ["O", 0.1022, 0.1767, 0.4819], ["O", 0.8755, 0.8783, 0.4583], ["O", 0.1809, 0.578, 0.6254], ["O", 0.8633, 0.1057, 0.6688], ["O", 0.7413, 0.0621, 0.526], ["O", 0.9382, 0.2096, 0.742], ["Si", 0.54, 0.3491, 0.7128], ["Al", 0.3927, 0.2127, 0.9366], ["O", 0.8868, 0.7347, 0.8767], ["O", 0.9425, 0.5845, 0.8225], ["Al", 0.8472, 0.3972, 0.5061], ["O", 0.0576, 0.3324, 0.8792], ["O", 0.0826, 0.9458, 0.4708], ["O", 0.5397, 0.8557, 0.8156], ["O", 0.6749, 0.9773, 0.6652], ["Al", 0.5381, 0.5518, 0.5875], ["Al", 0.2189, 0.6066, 0.838], ["O", 0.6468, 0.5018, 0.6186], ["O", 0.9191, 0.114, 0.8401], ["O", 0.0095, 0.4936, 0.7412], ["Si", 0.3381, 0.5672, 0.9151], ["O", 0.2826, 0.2943, 0.8159], ["Si", 0.1305, 0.1512, 0.9453], ["Al", 0.9741, 0.8693, 0.5014], ["Al", 0.0509, 0.5925, 0.7823], ["Si", 0.1372, 0.1364, 0.6476], ["O", 0.9357, 0.6642, 0.6717], ["O", 0.3946, 0.9117, 0.9805], ["O", 0.5178, 0.2932, 0.8206], ["O", 0.9068, 0.8762, 0.9781], ["O", 0.7084, 0.218, 0.9667], ["O", 0.9845, 0.718, 0.7528], ["O", 0.6717, 0.8364, 0.5044], ["Al", 0.7316, 0.5652, 0.7911], ["O", 0.2912, 0.8461, 0.738], ["O", 0.694, 0.129, 0.8874], ["O", 0.4087, 0.5818, 0.6124], ["Al", 0.9897, 0.185, 0.8811], ["Al", 0.2825, 0.3195, 0.6884], ["O", 0.1108, 0.909, 0.7759], ["O", 0.1982, 0.2964, 0.5429], ["O", 0.2257, 0.6662, 0.5522], ["Al", 0.7744, 0.1938, 0.5511], ["Si", 0.8906, 0.2102, 0.6353], ["O", 0.391, 0.929, 0.4584], ["O", 0.4215, 0.7295, 0.5116], ["O", 0.4918, 0.105, 0.9526], ["Al", 0.3132, 0.3625, 0.7667], ["O", 0.0305, 0.9672, 0.5427], ["O", 0.5973, 0.6848, 0.5649], ["Si", 0.9804, 0.8602, 0.7653], ["O", 0.2943, 0.099, 0.517], ["Al", 0.6731, 0.3595, 0.6306], ["O", 0.7834, 0.5705, 0.7426], ["Al", 0.6888, 0.7545, 0.6004], ["Si", 0.7242, 0.2367, 0.9172], ["Si", 0.3801, 0.7817, 0.7062], ["O", 0.9145, 0.906, 0.625], ["O", 0.6556, 0.8326, 0.7315], ["O", 0.6508, 0.352, 0.9045], ["O", 0.0978, 0.0893, 0.6921], ["O", 0.3232, 0.54, 0.8672], ["Si", 0.6592, 0.9522, 0.5368], ["O", 0.0084, 0.4259, 0.4904], ["Si", 0.9632, 0.6144, 0.8705], ["Al", 0.9628, 0.3826, 0.9247], ["O", 0.4554, 0.7048, 0.7403], ["Al", 0.5988, 0.6556, 0.9313], ["O", 0.5975, 0.1252, 0.4548], ["O", 0.0309, 0.2269, 0.6309], ["O", 0.016, 0.57, 0.5704], ["Al", 0.0614, 0.2972, 0.5162], ["O", 0.311, 0.4612, 0.675], ["O", 0.0605, 0.2741, 0.9564], ["O", 0.0605, 0.0482, 0.9704], ["Al", 0.9564, 0.0795, 0.7107], ["O", 0.704, 0.907, 0.5834], ["O", 0.6397, 0.7016, 0.8844], ["O", 0.5777, 0.6098, 0.7866], ["O", 0.6241, 0.6473, 0.4655], ["O", 0.8153, 0.5304, 0.5302], ["Al", 0.388, 0.9698, 0.512], ["O", 0.0718, 0.7717, 0.6026], ["O", 0.2639, 0.8887, 0.5295], ["O", 0.6652, 0.5375, 0.9604], ["Al", 0.1341, 0.3506, 0.8336], ["Al", 0.5719, 0.7122, 0.5124], ["O", 0.1066, 0.6526, 0.877], ["O", 0.1838, 0.6941, 0.7942], ["Si", 0.3107, 0.5758, 0.6468], ["O", 0.5358, 0.4638, 0.5428], ["O", 0.8692, 0.261, 0.9087], ["O", 0.7415, 0.7231, 0.8077], ["O", 0.022, 0.2996, 0.8009], ["Al", 0.8055, 0.0403, 0.8709], ["O", 0.1217, 0.122, 0.8978], ["Si", 0.8282, 0.7976, 0.8372], ["O", 0.8284, 0.1283, 0.5981], ["O", 0.9186, 0.9488, 0.7345], ["Si", 0.9876, 0.9478, 0.9434], ["Al", 0.6032, 0.835, 0.8654], ["O", 0.6221, 0.3069, 0.7499], ["Si", 0.5718, 0.3283, 0.5417], ["O", 0.3674, 0.5036, 0.7741]]}, "structure_after_r2scan": {"lattice_angstrom": [[11.336, 0.0, 0.0], [0.0, 11.336, 0.0], [0.0, 0.0, 32.658]], "sites_fractional": [["Ga", 0.9753, 0.9711, 0.4236], ["Ga", 0.2089, 0.2327, 0.4373], ["Ga", 0.9577, 0.4492, 0.4342], ["Ga", 0.2745, 0.8068, 0.431], ["Ga", 0.4974, 0.02, 0.4251], ["Ga", 0.6953, 0.2444, 0.4434], ["Ga", 0.5331, 0.5495, 0.426], ["Ga", 0.7342, 0.7779, 0.4445], ["As", 0.1122, 0.3695, 0.3911], ["As", 0.3505, 0.1302, 0.3889], ["As", 0.1236, 0.8722, 0.3828], ["As", 0.3706, 0.6415, 0.3922], ["As", 0.6114, 0.3782, 0.3914], ["As", 0.8594, 0.1302, 0.3954], ["As", 0.6222, 0.8778, 0.3901], ["As", 0.8645, 0.625, 0.3997], ["Ga", 0.9911, 0.2405, 0.348], ["Ga", 0.2473, 0.0002, 0.3436], ["Ga", 0.9905, 0.7353, 0.3484], ["Ga", 0.2485, 0.5001, 0.3491], ["Ga", 0.4888, 0.2502, 0.3479], ["Ga", 0.7523, 0.0017, 0.348], ["Ga", 0.5022, 0.751, 0.3464], ["Ga", 0.751, 0.5017, 0.3498], ["As", 0.125, 0.125, 0.3037], ["As", 0.375, 0.375, 0.3037], ["As", 0.125, 0.625, 0.3037], ["As", 0.375, 0.875, 0.3037], ["As", 0.625, 0.125, 0.3037], ["As", 0.875, 0.375, 0.3037], ["As", 0.625, 0.625, 0.3037], ["As", 0.875, 0.875, 0.3037], ["Ga", 0.0, 0.0, 0.2603], ["Ga", 0.25, 0.25, 0.2603], ["Ga", 0.0, 0.5, 0.2603], ["Ga", 0.25, 0.75, 0.2603], ["Ga", 0.5, 0.0, 0.2603], ["Ga", 0.75, 0.25, 0.2603], ["Ga", 0.5, 0.5, 0.2603], ["Ga", 0.75, 0.75, 0.2603], ["As", 0.125, 0.375, 0.217], ["As", 0.375, 0.125, 0.217], ["As", 0.125, 0.875, 0.217], ["As", 0.375, 0.625, 0.217], ["As", 0.625, 0.375, 0.217], ["As", 0.875, 0.125, 0.217], ["As", 0.625, 0.875, 0.217], ["As", 0.875, 0.625, 0.217], ["Ga", 0.0, 0.25, 0.1736], ["Ga", 0.25, 0.0, 0.1736], ["Ga", 0.0, 0.75, 0.1736], ["Ga", 0.25, 0.5, 0.1736], ["Ga", 0.5, 0.25, 0.1736], ["Ga", 0.75, 0.0, 0.1736], ["Ga", 0.5, 0.75, 0.1736], ["Ga", 0.75, 0.5, 0.1736], ["As", 0.125, 0.125, 0.1302], ["As", 0.375, 0.375, 0.1302], ["As", 0.125, 0.625, 0.1302], ["As", 0.375, 0.875, 0.1302], ["As", 0.625, 0.125, 0.1302], ["As", 0.875, 0.375, 0.1302], ["As", 0.625, 0.625, 0.1302], ["As", 0.875, 0.875, 0.1302], ["Ga", 0.0024, 0.0015, 0.0847], ["Ga", 0.2553, 0.2511, 0.0862], ["Ga", 0.0007, 0.5008, 0.0873], ["Ga", 0.252, 0.7482, 0.0866], ["Ga", 0.5055, 0.9981, 0.0888], ["Ga", 0.7546, 0.2429, 0.0861], ["Ga", 0.5046, 0.4935, 0.084], ["Ga", 0.7514, 0.7465, 0.088], ["As", 0.1278, 0.3822, 0.0427], ["As", 0.4038, 0.1389, 0.0458], ["As", 0.1422, 0.8842, 0.0424], ["As", 0.3658, 0.618, 0.04], ["As", 0.6368, 0.3657, 0.0415], ["As", 0.87, 0.1133, 0.0381], ["As", 0.6281, 0.8702, 0.0461], ["As", 0.8751, 0.6246, 0.0425], ["Ga", 0.9775, 0.2752, 0.0054], ["Ga", 0.298, 0.0039, 0.0044], ["Ga", 0.0104, 0.7506, 0.0056], ["Ga", 0.2122, 0.528, 0.9936], ["Ga", 0.5624, 0.2035, 0.9917], ["Ga", 0.7618, 0.9548, 0.9932], ["Ga", 0.4737, 0.7717, 0.0057], ["Ga", 0.7757, 0.4781, 0.9983], ["O", 0.8154, 0.3161, 0.6383], ["Si", 0.1201, 0.6326, 0.5841], ["O", 0.9293, 0.7238, 0.5172], ["O", 0.1374, 0.0126, 0.611], ["Al", 0.9198, 0.7355, 0.6286], ["Al", 0.4201, 0.9271, 0.8355], ["O", 0.6787, 0.9427, 0.9477], ["O", 0.147, 0.4723, 0.8101], ["Al", 0.8917, 0.1864, 0.7931], ["O", 0.6475, 0.2672, 0.5776], ["O", 0.68, 0.2923, 0.5058], ["O", 0.9225, 0.8443, 0.8092], ["O", 0.2612, 0.4728, 0.9434], ["O", 0.4695, 0.3141, 0.9602], ["Si", 0.2715, 0.7402, 0.5143], ["O", 0.4438, 0.2438, 0.5367], ["O", 0.2983, 0.849, 0.819], ["Si", 0.401, 0.2096, 0.8363], ["O", 0.2683, 0.1349, 0.9598], ["O", 0.6635, 0.7425, 0.6488], ["O", 0.9123, 0.0049, 0.9075], ["O", 0.3163, 0.2935, 0.4727], ["Si", 0.2242, 0.8144, 0.7794], ["Al", 0.5234, 0.9329, 0.9415], ["Al", 0.7742, 0.9861, 0.6276], ["O", 0.7407, 0.186, 0.7989], ["Si", 0.615, 0.8407, 0.6815], ["O", 0.8999, 0.2634, 0.5332], ["Al", 0.1497, 0.7087, 0.9234], ["O", 0.1854, 0.3103, 0.7312], ["O", 0.8259, 0.6837, 0.5875], ["Al", 0.5995, 0.7481, 0.7732], ["O", 0.0827, 0.843, 0.9232], ["Si", 0.4752, 0.5489, 0.7512], ["Si", 0.6472, 0.2921, 0.7951], ["O", 0.4799, 0.5353, 0.9222], ["Si", 0.3097, 0.2383, 0.5183], ["O", 0.5744, 0.293, 0.6651], ["O", 0.3093, 0.6657, 0.6764], ["O", 0.3007, 0.6906, 0.9206], ["O", 0.2469, 0.189, 0.6515], ["O", 0.2064, 0.7185, 0.4713], ["O", 0.401, 0.2829, 0.722], ["Al", 0.9075, 0.5901, 0.7156], ["O", 0.5458, 0.7599, 0.9561], ["Al", 0.0341, 0.3207, 0.7444], ["O", 0.8196, 0.3625, 0.4505], ["O", 0.5111, 0.9691, 0.5349], ["O", 0.3775, 0.2351, 0.8837], ["O", 0.4679, 0.8409, 0.6808], ["O", 0.1049, 0.648, 0.9723], ["O", 0.7437, 0.8864, 0.8535], ["O", 0.9373, 0.5027, 0.9028], ["Al", 0.1384, 0.0244, 0.5078], ["O", 0.7131, 0.4093, 0.8109], ["O", 0.8983, 0.3913, 0.9745], ["Al", 0.5678, 0.4123, 0.9362], ["O", 0.5226, 0.4791, 0.7119], ["O", 0.4032, 0.0733, 0.8249], ["O", 0.4905, 0.9069, 0.8862], ["Si", 0.8902, 0.6179, 0.5472], ["Al", 0.0359, 0.9158, 0.5927], ["O", 0.0948, 0.1669, 0.4802], ["O", 0.8674, 0.8745, 0.4558], ["O", 0.1745, 0.5668, 0.6223], ["O", 0.8519, 0.0913, 0.6671], ["O", 0.7327, 0.0533, 0.5234], ["O", 0.9354, 0.1923, 0.739], ["Si", 0.5357, 0.3353, 0.7091], ["Al", 0.3963, 0.1966, 0.9338], ["O", 0.8837, 0.7142, 0.8748], ["O", 0.9416, 0.5675, 0.8199], ["Al", 0.8406, 0.3866, 0.5038], ["O", 0.0566, 0.3101, 0.8763], ["O", 0.076, 0.9364, 0.4688], ["O", 0.5371, 0.8361, 0.8134], ["O", 0.6637, 0.9626, 0.6632], ["Al", 0.5315, 0.541, 0.5839], ["Al", 0.2174, 0.589, 0.8359], ["O", 0.6403, 0.4907, 0.6148], ["O", 0.9162, 0.0975, 0.8374], ["O", 0.0093, 0.4763, 0.7381], ["Si", 0.3395, 0.5549, 0.9128], ["O", 0.28, 0.2738, 0.8127], ["Si", 0.134, 0.1365, 0.9431], ["Al", 0.9656, 0.86, 0.4986], ["Al", 0.0499, 0.5738, 0.7797], ["Si", 0.1287, 0.1142, 0.6455], ["O", 0.9295, 0.6456, 0.6685], ["O", 0.3975, 0.9002, 0.9792], ["O", 0.5151, 0.2745, 0.8162], ["O", 0.9082, 0.8645, 0.9756], ["O", 0.7082, 0.2014, 0.9649], ["O", 0.9823, 0.6997, 0.7499], ["O", 0.6635, 0.8292, 0.502], ["Al", 0.7319, 0.5453, 0.7884], ["O", 0.286, 0.8275, 0.7348], ["O", 0.6946, 0.1134, 0.885], ["O", 0.4019, 0.5723, 0.6085], ["Al", 0.9887, 0.1617, 0.8797], ["Al", 0.2791, 0.2979, 0.685], ["O", 0.1071, 0.8909, 0.7724], ["O", 0.1919, 0.2871, 0.5413], ["O", 0.2153, 0.6588, 0.5493], ["Al", 0.768, 0.1837, 0.5488], ["Si", 0.8823, 0.195, 0.6336], ["O", 0.3841, 0.9239, 0.4561], ["O", 0.4118, 0.7244, 0.5091], ["O", 0.4953, 0.0899, 0.9503], ["Al", 0.3105, 0.3421, 0.7636], ["O", 0.0192, 0.9549, 0.5404], ["O", 0.5886, 0.6754, 0.5616], ["Si", 0.9763, 0.8412, 0.7632], ["O", 0.2869, 0.0906, 0.5148], ["Al", 0.6684, 0.3492, 0.6273], ["O", 0.7822, 0.5502, 0.7396], ["Al", 0.6814, 0.744, 0.5967], ["Si", 0.7251, 0.22, 0.9154], ["Si", 0.3757, 0.7592, 0.7046], ["O", 0.9028, 0.8921, 0.6231], ["O", 0.6504, 0.8126, 0.7287], ["O", 0.6529, 0.3359, 0.9024], ["O", 0.0862, 0.0609, 0.6887], ["O", 0.3248, 0.5263, 0.8647], ["Si", 0.6506, 0.9439, 0.5345], ["O", 0.0026, 0.4155, 0.4889], ["Si", 0.9633, 0.5961, 0.868], ["Al", 0.9655, 0.3633, 0.9223], ["O", 0.451, 0.6877, 0.7401], ["Al", 0.5993, 0.6417, 0.9296], ["O", 0.5929, 0.1232, 0.4512], ["O", 0.0232, 0.2081, 0.63], ["O", 0.008, 0.5586, 0.5672], ["Al", 0.0549, 0.2872, 0.5147], ["O", 0.3062, 0.4346, 0.6668], ["O", 0.0654, 0.2603, 0.9544], ["O", 0.062, 0.0344, 0.968], ["Al", 0.9462, 0.0603, 0.7086], ["O", 0.6941, 0.8973, 0.5809], ["O", 0.638, 0.6862, 0.8822], ["O", 0.5776, 0.5877, 0.7833], ["O", 0.615, 0.6433, 0.4624], ["O", 0.807, 0.5207, 0.527], ["Al", 0.3795, 0.9613, 0.5099], ["O", 0.0603, 0.7587, 0.6003], ["O", 0.2525, 0.8815, 0.526], ["O", 0.6683, 0.5235, 0.9576], ["Al", 0.1314, 0.3313, 0.8309], ["Al", 0.5624, 0.7064, 0.5095], ["O", 0.1059, 0.637, 0.8744], ["O", 0.1819, 0.6758, 0.7914], ["Si", 0.3048, 0.5568, 0.643], ["O", 0.5289, 0.4537, 0.5391], ["O", 0.8704, 0.2421, 0.9074], ["O", 0.7393, 0.7038, 0.8049], ["O", 0.0189, 0.2839, 0.7976], ["Al", 0.8041, 0.0223, 0.8687], ["O", 0.1242, 0.1044, 0.8959], ["Si", 0.8256, 0.7768, 0.8352], ["O", 0.8197, 0.1153, 0.596], ["O", 0.91, 0.9306, 0.7336], ["Si", 0.9898, 0.9342, 0.941], ["Al", 0.6016, 0.8191, 0.8632], ["O", 0.6197, 0.2981, 0.7462], ["Si", 0.5668, 0.3186, 0.5385], ["O", 0.3651, 0.4828, 0.7713]]}, "definitions": "The barrier for holes is the channel's valence edge less the insulator's, and that for electrons is the insulator's conduction edge less the channel's. By our own rule, the glass's valence edge passes over one filled level for every 20 anions, which in oxides usually puts it 0.2 to 0.7 eV under the highest, and with nitrogen can put it further. Its conduction edge passes over up to as many empty levels that are spread over fewer than ten atoms.", "run_times": ["r²SCAN and HSE06 on the channel's crystal in our DFT code (8 atoms): 46 s on 16 vCPUs (Intel Xeon).", "melt, quench and vibrations of the glass with PET-MAD, 6 runs (116 atoms): 2,317 to 2,415 s each on 4 vCPUs (AMD EPYC).", "r²SCAN relaxation of the glass in our DFT code, 6 runs (116 atoms): 118 to 211 s each on 16 vCPUs (AMD EPYC, Intel Xeon).", "levels of the glass in our DFT code, once with HSE06 and twice with dielectric-dependent PBE0, 6 runs (116 atoms): 167 to 314 s each on 16 vCPUs (AMD EPYC, Intel Xeon).", "melt and quench of the insulator on the channel with PET-MAD, 10 runs (254 atoms): 567 to 1,715 s each on 16 vCPUs (AMD EPYC, Intel Xeon).", "r²SCAN relaxation of the stack in our DFT code, 10 runs (254 atoms): 261 to 694 s each on 16 vCPUs (Intel Xeon)."]}